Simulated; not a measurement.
{"reaction": "[Ni(H₂O)₆]²⁺ + C₂H₂N₃⁻ ⇌ [Ni(C₂H₂N₃)(H₂O)₅]⁺ + H₂O", "what": "Binding of C₂H₂N₃⁻, to give Ni(II) with 1 × 1,2,4-triazole, at a net charge of +1", "ligand": {"name": "1,2,4-triazole", "as_a_neutral_molecule": "C₂H₃N₃", "SMILES_without_its_movable_protons,_and_with_its_donors_numbered": "c1[n:3]c[n-:1][n:2]1"}, "about": "An equilibrium in water at 25 °C and infinite dilution, of the sort that decides what wet etches, cleans and polishes dissolve and keep in solution. A complex here has one central atom, and is given in its lowest form found, with whatever number of bound waters that has. Ions and ligands are crossed to fill series, so many of these species would really precipitate, polymerise or react further, or form too slowly to be seen, and none of that is considered.", "series": ["Binding of C₂H₂N₃⁻, to give M(II) with 1 × 1,2,4-triazole, at a net charge of +1", "Binding of L, with a charge of −1, to give Ni(II) with 1 × L, at a net charge of +1", "Binding of C₂H₂N₃⁻, to give Ni(II) with n × 1,2,4-triazole, at a net charge of +2 − n"], "method": {"solvent": "There are two models of the water, both inside a continuum. The fuller one gives each solute 12 explicit outer waters, beyond any that are bound to its centre. The other has no outer waters. The continuum has no hydrogen bonds, and hydrates small or highly charged ions too weakly, so without outer waters a reaction that neutralises charge is often too favourable by many powers of ten.", "structures": "The learned potential OrbMol-v2, with a cheap continuum and corrections from DFT, searched the number of bound waters, the donors, the protons' places, the shape and the conformation. The lowest forms were then relaxed in B3LYP-D4 by PySCF, in C-PCM water with SMD's radii, with def2-SVP on H to F, def2-TZVP on heavier atoms (less the main groups' f functions), and diffuse functions on N, chalcogens and halogens. They were ranked by their free energy in ωB97M-V, the main method, less 8 kJ/mol for each bound water, which is our estimate of its gain from outer waters. The lowest was given outer waters, as were any close second and any likely form with one or two more bound waters, which may last only among outer ones. The lowest of those was then taken, by that method and the potential's vibrations, or by DFT's own where those were in doubt. It's used in every method. The model with no outer waters uses the form from which that cluster was begun, which needn't be its own lowest. Except under its clusters, a species is described below as it is with no outer waters.", "outer_waters": "The learned potential searched about 250 arrangements of the outer waters on that form, and B3LYP-D4 relaxed the whole of the likeliest cluster in which the solute keeps its protons and ligands. Its vibrations are from one-sided differences of DFT's forces, less the potential's estimate of their anharmonic error. A solute X has the chemical potential of X(H₂O)₁₂, less that of (H₂O)₁₂ at a twelfth of the liquid's concentration. One minimum so stands for the liquid's many arrangements. Bound waters may come off as it relaxes, which leaves more than 12 outer ones, and those further ones are subtracted at water's own chemical potential. The solute's conformation isn't searched again among the waters, so it may keep an inner hydrogen bond that they would really open. A free ligand, or an ion with only water's ligands, usually has the mean of two or three independent searches. Any CCSD(T) value with outer waters is ωB97M-V's, plus what CCSD(T) changes in the reaction without them, in which each proton is for this counted as H₃O⁺ less H₂O. There is none if a species has another form among the waters.", "free_energies": "All methods share the terms for nuclear motion: a rigid rotor with B3LYP-D4's unscaled harmonic vibrations, from differences of its forces, with Grimme's free-rotor entropy for modes under about 100 cm⁻¹. Small imaginary wavenumbers, which waters' nearly free turns often give, count as real. The terms include the spin's multiplicity and the symmetry number, which for a complex and its clusters is that of its donors on the nearest ideal polyhedron, halved if it's chiral and its ligand isn't. A linear complex has the whole molecule's, if that is larger. Other forms, conformers and orbital degeneracy aren't counted. Solutes are at 1 mol/L, and water is the pure liquid.", "energies": "Final energies are single points by PySCF, in the def2-TZVPD basis with density fitting, in SMD's continuum of water at 25 °C, with SMD18's radii for Br and I and at least 2 Å for each metal. Elements past Kr have def2's scalar-relativistic core potentials, and there is no other relativity, no spin–orbit coupling and no counterpoise correction. The second continuum is C-PCM, with 1.2 times the van der Waals radii (1.32 Å for H, and at least 2.4 Å for metals) and no surface tensions. The values in a vacuum are on the same structures. There most ions with two or more negative charges don't bind their last electrons, which only the basis holds in. Open shells are unrestricted. Several fillings of the centre's open shell were tried where its levels lie close.", "water": "With outer waters, a water molecule's chemical potential is the step from (H₂O)₁₂ to (H₂O)₁₃, by the means of about 16 searches of each. Without them, it's that of one molecule in the continuum, at 55.34 mol/L.", "properties": "Charges, spins and Wiberg's bond orders are of ωB97M-V's orbitals in SMD, in intrinsic atomic orbitals that are built on the free atoms' Hartree–Fock orbitals. The frontier levels are that calculation's too, where the lowest empty one is often a diffuse state, and the dipole is about the centre of mass.", "tests": "Of 464 species that were searched again with twice the starts, 13 came out over 14 kJ/mol lower with outer waters, which is 2.5 powers of ten in a constant, and 13 as much higher. The largest fall was 25 kJ/mol. Of 925 searches of outer waters on ions that had several, 1 ended over 25 kJ/mol above their middle one, or the lower of two. Such a stray is left out, but wouldn't be noticed in a complex with a ligand, which nearly always has only one. In 189 reactions with no outer waters, ωB97M-V/def2-QZVPPD was 2.9 kJ/mol from the main method on average (4.2% of their free energies' mean size). In 189 reactions with no outer waters, ωB97M-V by Psi4 was 0.9 kJ/mol from the main method on average (1.3% of their free energies' mean size).", "runs": "The runs below include those on rival forms, whose warnings needn't apply to the forms that are used."}, "results": [{"model": "with 12 outer waters", "equation": "[Ni(H₂O)₆]²⁺ + C₂H₂N₃⁻ ⇌ [Ni(C₂H₂N₃)(H₂O)₅]⁺ + H₂O", "known_error": "Against 553 binding constants that were measured, or follow from measured constants, ωB97M-V's values with 12 outer waters were 2.5 powers of ten off on average (50% of their mean size), with a mean error of +1.8. The other methods' average misses were: PBE0-D3(BJ) 3.3, r²SCAN-D4 2.9, CCSD(T) 2.5 (on 131). Between like-charged cases that differ only in the ion or the ligand, the 2741 changes were off by 67% of their measured mean size, and 92% of the 1754 of a power of ten or more had the right sign. Within one oxidation state, the 2708 changes were off by 67% of their measured mean size, and 92% of the 1736 of a power of ten or more had the right sign. The check of ωB97M-V, whose marks were 2 powers of ten, 50% and 85%, was missed. For the 270 with a ligand that we class, like this one, as binding by one donor, the mean error was +0.3, with a standard deviation of 1.9. For the 137 with this case's charges, the mean error was +1.3, with a standard deviation of 2.0. For the 43 with this ion, the mean error was +3.4, with a standard deviation of 2.5. Too few have this ligand to give an error for those.", "scatter": "Independent searches of one solute's outer waters scatter by about 6 kJ/mol, which here is a standard deviation of about 1.3 in the value.", "log₁₀ K of binding": {"ωB97M-V": 8.5, "PBE0-D3(BJ)": 9.2, "r²SCAN-D4": 9.2}, "agreement": "The 3 methods agree in sign, and span 0.7, or 8% of ωB97M-V's value. They share the structures and the model of the water, whose errors aren't in that spread."}, {"model": "with no outer waters", "equation": "[Ni(H₂O)₆]²⁺ + C₂H₂N₃⁻ ⇌ [Ni(C₂H₂N₃)(H₂O)₅]⁺ + H₂O", "known_error": "Against 553 binding constants that were measured, or follow from measured constants, ωB97M-V's values with no outer waters were 9.3 powers of ten off on average (185% of their mean size), with a mean error of +9.3. The other methods' average misses were: PBE0-D3(BJ) 10.0, r²SCAN-D4 10.1, LC-ωPBE-D3(BJ) 10.4, CCSD(T) 9.1 (on 188). Between like-charged cases that differ only in the ion or the ligand, the 2741 changes were off by 121% of their measured mean size, and 93% of the 1754 of a power of ten or more had the right sign. Within one oxidation state, the 2708 changes were off by 120% of their measured mean size, and 93% of the 1736 of a power of ten or more had the right sign. The check of ωB97M-V, whose marks were 2 powers of ten, 50% and 85%, was missed. For the 270 with a ligand that we class, like this one, as binding by one donor, the mean error was +6.9, with a standard deviation of 5.1. For the 137 with this case's charges, the mean error was +7.7, with a standard deviation of 4.2. For the 43 with this ion, the mean error was +9.3, with a standard deviation of 5.4. Too few have this ligand to give an error for those.", "log₁₀ K of binding": {"ωB97M-V": 10.6, "PBE0-D3(BJ)": 11.9, "r²SCAN-D4": 11.8, "LC-ωPBE-D3(BJ)": 12.4}, "agreement": "The 4 methods agree in sign, and span 1.8, or 17% of ωB97M-V's value. They share the structures and the model of the water, whose errors aren't in that spread.", "in_another_continuum": {"ωB97M-V in C-PCM": 13.8}}], "free_energy's_parts_kJ_per_mol": {"ωB97M-V energy in a vacuum": -867.4, "ωB97M-V SMD solvation": 791.7, "B3LYP-D4 nuclear motion, with spin and symmetry": 14.9, "total with no outer waters": -60.7, "ωB97M-V change to the model with outer waters": 12.0, "total with 12 outer waters": -48.8}, "species": [{"species": "[Ni(H₂O)₆]²⁺", "spin": "triplet", "spins_tried": ["triplet"], "ωB97M-V_⟨S²⟩": 2.003, "coordination_number": 6, "shape": "octahedral", "bonds_to_the_centre": [{"donor": "H₂O", "B3LYP-D4_lengths_Å": [2.083, 2.084, 2.085, 2.086, 2.086, 2.088], "ωB97M-V_bond_orders": [0.17, 0.17, 0.17, 0.17, 0.17, 0.16]}], "ωB97M-V_charges_e": {"Ni": 1.42, "H₂O, on average": 0.1}, "ωB97M-V_spin_on_the_centre": 1.78, "most_positive_proton": {"on": "O", "ωB97M-V_charge_e": 0.436, "B3LYP-D4_bond_length_Å": 0.972}, "ωB97M-V_levels_eV": {"highest filled": -11.33, "lowest empty": 0.349}, "ωB97M-V_dipole_D": 3.65, "ωB97M-V_SMD_solvation_energy_kJ_per_mol": -916.6, "B3LYP-D4_zero_point_energy_kJ_per_mol": 390.5, "B3LYP-D4_symmetric_stretch_of_the_bonds_to_the_centre_cm⁻¹": 361, "symmetry_number": 24, "searched": {"relaxations by the learned potential": 264, "constitutions ranked by DFT": 7, "forms that DFT began to relax": 5}, "its_clusters_with_outer_waters": [{"hydrogen_bonds_given_to_the_outer_waters": 12, "hydrogen_bonds_taken_from_them": 6, "ωB97M-V_charge_on_them_e": 0.51, "B3LYP-D4_bonds_to_the_centre_Å": {"H₂O": [2.1, 2.103, 2.104, 2.112, 2.113, 2.114]}, "ωB97M-V_chemical_potential_less_that_with_no_outer_waters_kJ_per_mol": -19.2}, {"hydrogen_bonds_given_to_the_outer_waters": 12, "hydrogen_bonds_taken_from_them": 5, "ωB97M-V_charge_on_them_e": 0.55, "B3LYP-D4_bonds_to_the_centre_Å": {"H₂O": [2.098, 2.099, 2.101, 2.102, 2.119, 2.124]}, "ωB97M-V_chemical_potential_less_that_with_no_outer_waters_kJ_per_mol": -19.9}, {"hydrogen_bonds_given_to_the_outer_waters": 12, "hydrogen_bonds_taken_from_them": 5, "ωB97M-V_charge_on_them_e": 0.56, "B3LYP-D4_bonds_to_the_centre_Å": {"H₂O": [2.079, 2.094, 2.108, 2.108, 2.121, 2.14]}, "ωB97M-V_chemical_potential_less_that_with_no_outer_waters_kJ_per_mol": -19.3}]}, {"species": "C₂H₂N₃⁻", "spin": "singlet", "ωB97M-V_most_negative_donor's_charge_e": -0.59, "ωB97M-V_levels_eV": {"highest filled": -8.718, "lowest empty": 1.542}, "ωB97M-V_dipole_D": 2.23, "ωB97M-V_SMD_solvation_energy_kJ_per_mol": -270.0, "B3LYP-D4_zero_point_energy_kJ_per_mol": 122.0, "symmetry_number": 2, "searched": {"relaxations by the learned potential": 132, "constitutions ranked by DFT": 1, "forms that DFT began to relax": 1}, "its_clusters_with_outer_waters": [{"hydrogen_bonds_given_to_the_outer_waters": 0, "hydrogen_bonds_taken_from_them": 5, "ωB97M-V_charge_on_them_e": -0.41, "ωB97M-V_chemical_potential_less_that_with_no_outer_waters_kJ_per_mol": -3.3}, {"hydrogen_bonds_given_to_the_outer_waters": 0, "hydrogen_bonds_taken_from_them": 5, "ωB97M-V_charge_on_them_e": -0.39, "ωB97M-V_chemical_potential_less_that_with_no_outer_waters_kJ_per_mol": -5.6}, {"hydrogen_bonds_given_to_the_outer_waters": 0, "hydrogen_bonds_taken_from_them": 5, "ωB97M-V_charge_on_them_e": -0.4, "ωB97M-V_chemical_potential_less_that_with_no_outer_waters_kJ_per_mol": -9.1}]}, {"species": "[Ni(C₂H₂N₃)(H₂O)₅]⁺", "spin": "triplet", "spins_tried": ["triplet"], "ωB97M-V_⟨S²⟩": 2.003, "coordination_number": 6, "shape": "octahedral", "opposite_each_other": ["H₂O and H₂O", "H₂O and H₂O", "H₂O and ring N (like atom 1) of C₂H₂N₃"], "bonds_to_the_centre": [{"donor": "ring N (like atom 1) of C₂H₂N₃", "B3LYP-D4_lengths_Å": [2.021], "ωB97M-V_bond_orders": [0.26]}, {"donor": "H₂O", "B3LYP-D4_lengths_Å": [2.105, 2.107, 2.111, 2.114, 2.117], "ωB97M-V_bond_orders": [0.15, 0.15, 0.15, 0.15, 0.16]}], "ωB97M-V_charges_e": {"Ni": 1.38, "C₂H₂N₃": -0.75, "H₂O, on average": 0.07}, "ωB97M-V_spin_on_the_centre": 1.76, "most_positive_proton": {"on": "O", "ωB97M-V_charge_e": 0.434, "B3LYP-D4_bond_length_Å": 0.971}, "ωB97M-V_levels_eV": {"highest filled": -9.452, "lowest empty": 0.505}, "ωB97M-V_dipole_D": 13.38, "ωB97M-V_SMD_solvation_energy_kJ_per_mol": -364.0, "B3LYP-D4_zero_point_energy_kJ_per_mol": 453.4, "symmetry_number": 4, "searched": {"relaxations by the learned potential": 528, "constitutions ranked by DFT": 62, "forms that DFT began to relax": 9}, "B3LYP-D4_harmonic_wavenumbers_cm⁻¹": "47 52 62 66 81 93 116 120 123 132 142 149 156 194 200 231 242 263 312 323 328 344 411 426 450 461 474 559 577 584 595 605 670 704 888 892 935 995 1034 1102 1191 1217 1319 1334 1433 1529 1574 1578 1580 1582 1590 3163 3239 3248 3748 3749 3751 3752 3796 3823 3824 3825 3825", "B3LYP-D4_atoms_Å": "Ni 0.000 0.000 0.000; C 1.656 2.659 -2.575; N 2.440 1.655 -3.030; C 2.041 0.614 -2.279; N 1.076 0.953 -1.421; N 0.823 2.279 -1.610; H 1.690 3.682 -2.953; H 2.443 -0.397 -2.346; O 1.459 0.411 1.474; O -1.509 -0.528 -1.379; O -1.211 -0.872 1.484; O -0.918 1.876 0.346; O 0.902 -1.886 -0.265; H 2.012 1.174 1.240; H 1.082 0.627 2.343; H -1.188 -0.560 -2.295; H -1.907 -1.398 -1.215; H -0.770 -1.580 1.981; H -1.518 -0.242 2.157; H -1.856 1.891 0.099; H -0.438 2.382 -0.371; H 0.829 -2.215 -1.176; H 1.855 -1.875 -0.076", "its_clusters_with_outer_waters": [{"hydrogen_bonds_given_to_the_outer_waters": 9, "hydrogen_bonds_taken_from_them": 6, "ωB97M-V_charge_on_them_e": 0.26, "B3LYP-D4_bonds_to_the_centre_Å": {"ring N (like atom 1) of C₂H₂N₃": [2.03], "H₂O": [2.109, 2.111, 2.114, 2.136, 2.151]}, "ωB97M-V_chemical_potential_less_that_with_no_outer_waters_kJ_per_mol": -22.5}], "the_first_cluster's_B3LYP-D4_atoms_Å": "Ni 0.000 0.000 0.000; C 2.319 2.316 -2.434; N 2.873 1.159 -2.857; C 2.265 0.238 -2.084; N 1.397 0.789 -1.244; N 1.429 2.138 -1.460; H 2.571 3.299 -2.833; H 2.442 -0.834 -2.141; O 1.278 0.370 1.671; O -1.339 -0.418 -1.581; O -1.538 -0.596 1.314; O -0.812 1.988 0.111; O 0.787 -1.955 -0.128; H 1.669 1.279 1.577; H 0.739 0.406 2.495; H -0.993 -0.143 -2.475; H -1.606 -1.366 -1.671; H -1.597 -1.574 1.380; H -1.370 -0.256 2.221; H -1.710 1.991 -0.306; H -0.202 2.444 -0.515; H 0.872 -2.298 -1.060; H 1.687 -1.987 0.282; O -1.322 -3.315 0.878; H -0.419 -3.007 0.615; H -1.197 -4.082 1.456; O -1.968 -3.069 -1.782; H -1.904 -3.340 -0.836; H -2.840 -3.355 -2.092; O 3.119 -1.604 1.223; H 3.267 -2.191 1.980; H 2.588 -0.852 1.575; O 2.103 2.941 1.306; H 1.871 2.926 0.354; H 1.296 3.272 1.757; O 3.580 -0.069 -5.183; H 3.455 0.471 -4.347; H 4.409 -0.555 -5.053; O -3.181 1.559 -1.153; H -3.892 1.310 -0.542; H -2.709 0.718 -1.360; O 1.293 -1.512 -4.857; H 1.070 -1.951 -5.691; H 2.164 -1.059 -5.014; O -0.440 3.209 2.536; H -0.999 3.999 2.718; H -0.723 2.859 1.659; O 0.739 -3.041 -2.577; H -0.235 -3.131 -2.545; H 0.937 -2.495 -3.371; O -0.655 0.717 3.580; H -0.677 0.609 4.542; H -0.663 1.691 3.395; O -0.519 0.370 -4.015; H 0.143 -0.280 -4.355; H -0.034 1.207 -3.945; O -1.952 5.453 3.147; H -2.908 5.283 3.147; H -1.835 6.170 2.504"}], "run_times": ["a search by a learned potential (OrbMol-v2, with a cheap continuum), with single points by B3LYP-D4 in C-PCM water in PySCF, 4 runs (3 to 23 atoms): 18 to 611 s each on 8 vCPUs (AMD EPYC, Intel Xeon).", "relaxation of the likeliest forms by B3LYP-D4 in C-PCM water, in PySCF, 3 runs (19 to 23 atoms): 461 to 1,015 s each on 8 vCPUs (AMD EPYC, Intel Xeon).", "a search by a learned potential (OrbMol-v2, with a cheap continuum), with single points and forces by B3LYP-D4 in C-PCM water in PySCF, 3 runs (19 to 23 atoms): 189 to 1,114 s each on 8 vCPUs (AMD EPYC, Intel Xeon).", "relaxation of the likeliest forms by B3LYP-D4 in C-PCM water, in PySCF, 2 runs (3 to 7 atoms): 17 to 32 s each on 4 vCPUs (AMD EPYC).", "vibrations by B3LYP-D4 in C-PCM water, in PySCF, 2 runs (3 to 7 atoms): 5 to 80 s each on 4 vCPUs (AMD EPYC).", "def2-TZVPD single points in PySCF, in four functionals in SMD water, and in ωB97M-V also in C-PCM and a vacuum, 12 runs (3 to 23 atoms): 11 to 1,348 s each on 4 vCPUs (AMD EPYC, Intel Xeon).", "vibrations by B3LYP-D4 in C-PCM water, in PySCF, 2 runs (19 to 23 atoms): 258 to 647 s each on 16 vCPUs (AMD EPYC).", "a search of outer waters by a learned potential (OrbMol-v2, with a cheap continuum), 7 runs (43 to 59 atoms): 633 to 1,250 s each on 32 vCPUs (AMD EPYC, Intel Xeon).", "relaxation with outer waters by B3LYP-D4 in C-PCM water, in PySCF, 6 runs (43 to 55 atoms): 467 to 1,260 s each on 16 vCPUs (AMD EPYC, Intel Xeon).", "vibrations with outer waters by B3LYP-D4 in C-PCM water, in PySCF, 16 runs (43 to 59 atoms): 1,155 to 2,610 s each on 32 vCPUs (AMD EPYC, Intel Xeon).", "def2-TZVPD single points in PySCF, in three functionals in SMD water, 6 runs (43 to 55 atoms): 516 to 1,486 s each on 16 vCPUs (AMD EPYC, Intel Xeon).", "relaxation with outer waters by B3LYP-D4 in C-PCM water, in PySCF (59 atoms): 1,242 s on 32 vCPUs (AMD EPYC).", "def2-TZVPD single points in PySCF, in three functionals in SMD water (59 atoms): 1,334 s on 32 vCPUs (AMD EPYC)."]}